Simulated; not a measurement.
{"formula": "KAuSe", "space_group": "Cmcm", "property": "point defect", "of": {"defect": "V on Au's site"}, "method": {"name": "r²SCAN+rVV10 supercell at one k-point, searched from several starting structures in PBEsol, corrected for its size, and set against HSE06's band edges", "program": "VASP 6.6.1, with our DFT code for the band edges and the permittivity, and pydefect 0.10.1 for the correction", "known_error": "Twenty-nine levels of Ti to Cu, nearly all in tetrahedral semiconductors, were 0.2 eV from measured ones on average, but both in gaps of over 3.5 eV were 0.8 too high; formation energies were 0.5 eV off for Schottky and Frenkel pairs, nearly all in halides, and a like calculation of neutral oxygen vacancies was 0.8 eV off."}, "notes": ["Charges from +4 to +2 were calculated, in a supercell of 48 atoms whose images lie 12.3 Å apart. There, at one mean-value k-point, away from Γ, VASP relaxed seven defect structures with PBEsol, and then, with r²SCAN+rVV10, the best at each charge that the defect held. A relaxation stops, often at its first step in the second functional, once it is predicted to gain under 4 meV more in the first or 8 meV in the second, and that gain is counted. One that runs out of steps may have up to 50 meV left. The size correction (after Kumagai and Oba) uses a static permittivity of 5.5 to 10.7 by axis.", "The remaining notes are on the crystal's structure and ground state.", "The gap in r²SCAN+rVV10 is typically 20 to 30% too narrow, by our tests.", "With spin–orbit coupling a gap in r²SCAN+rVV10 is usually too narrow, so it needn't be nearer the real one than the gap without."], "caution": "Some of these results are doubtful; see the notes after them.", "structure": {"cell": {"a": 6.413, "b": 8.099, "c": 6.593}, "sites": [["K", "4c", 0, 0.3641, 0.25], ["Au", "4a", 0, 0, 0], ["Se", "4c", 0, 0.7785, 0.25]], "relaxed_in": "r²SCAN+rVV10", "starting_structure": "a measured one from the Crystallography Open Database"}, "values": {"stable_charges": null, "transition_levels": null, "formation_energy_with_fermi_level_at_valence_band_top_eV": null, "formation_energy_with_fermi_level_in_mid_gap_eV": null}, "ground_state": {"method": "r²SCAN+rVV10", "program": "our DFT code", "energy_above_hull_meV_per_atom": 0, "magnetic_order": "none"}, "notes_on_the_results": {"notes": ["The band edges are HSE06's, by our DFT code, 2.7 eV apart. Aligned by the mean electrostatic potential, HSE06's valence-band top lies 0.38 eV below r²SCAN+rVV10's, and its conduction-band bottom 0.18 eV above r²SCAN+rVV10's, whose gap is 2.18 eV with the supercell's settings. These values leave out spin–orbit coupling, which narrows the ground state's gap by 0.12 eV. Unless it is said below, a deep level stays put while those edges move, so its depth changes by that edge's shift.", "The defect's levels aren't settled, since at a charge of +4 and +2 the whole cell rearranged. Started from the same rearrangement, the perfect supercell gains nothing that matters in PBEsol, so the rearrangement is the defect's own, and reaches too far for this cell.", "These further numbers aren't settled. States at a charge of +4 and +2 aren't counted, since the whole cell rearranged. If they are counted, then by r²SCAN+rVV10's own states, at +4 and +2, the charge is +2 throughout the gap, and the uncounted state at a charge of +4 misses being stable by 0.34 eV. The formation energy in mid-gap is then 5.79 eV, under the conditions of growth that favour the defect most."]}, "run_times": {"this_property": ["Our DFT code, r²SCAN single point, 2 runs (6 atoms): 7 s (60 k-points) and 9 s (216 k-points) on 4 vCPUs (AMD EPYC).", "Our DFT code, r²SCAN single point with band energies, 3 runs (6 atoms, 60 k-points): from 7 s (bands at 16 k-points) to 11 s (bands at 76 k-points) on 4 vCPUs (AMD EPYC), summing to 26 s.", "Our DFT code, HSE06 single point with band energies (6 atoms, 64 k-points, bands at 3 k-points): 45 s on 16 vCPUs (AMD EPYC).", "Our DFT code, r²SCAN single point with band energies (6 atoms, 180 k-points, bands at 4 k-points): 11 s on 4 vCPUs (AMD EPYC).", "Our DFT code, r²SCAN DFPT Γ-point phonons, permittivity and Born charges with their ground state (6 atoms, 108 k-points, further k-points of its own for the field's response): 31 s on 16 vCPUs (AMD EPYC).", "pydefect, finite-size charge corrections, 9 runs: 2 s each on 4 vCPUs, summing to 18 s.", "Its runs, timed or not, include those on the perfect crystal, and any on an element, but not those behind its hull of competing phases."]}}